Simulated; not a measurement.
{"formula": "PbO", "space_group": "P4/nmm", "property": "the electronic and static permittivities, Born charges and optical vibrations at Γ", "method": {"name": "the dielectric response, starting from the crystal as relaxed in r²SCAN+rVV10", "program": "our DFT code", "run_in": "r²SCAN+rVV10", "as_run": ["Our DFT code calculated the response to a field by perturbation theory in r²SCAN, and the vibrations at Γ from displacements in r²SCAN+rVV10, for the relaxed crystal."], "by_quantity": ["birefringence: r²SCAN, of the electrons alone, at long wavelengths; in size", "electronic permittivity: r²SCAN", "refractive index: r²SCAN, of the electrons alone, at long wavelengths"], "in_general": "Perturbation theory gives the electronic permittivity and, except in most magnets, the Born charges. Where it can't take the ground state's functional, another stands in. Harmonic vibrations give the ions' part. Against measurements, r²SCAN's electronic permittivity was typically 5% off (HSE06's 2%), at worst 31% high or 66% low, and the top frequency 3%. Across 120 crystals, r²SCAN's static permittivity was typically 4% off below 20, and 21% above. Our DFT code gives the electrons' response and force constants. A repeat uses VASP. Our own scripts take slopes where runs give only forces or Berry phases, impose symmetry and sum rules, find the modes, and apply Gonze and Lee's formulas."}, "notes": ["Our DFT code calculated the response to a field by perturbation theory in r²SCAN, and the vibrations at Γ from displacements in r²SCAN+rVV10, for the relaxed crystal."], "values": {"electronic_permittivity": "6.03 (in r²SCAN)", "static_permittivity": 15.8, "refractive_index": "2.457 (in r²SCAN)", "birefringence": "0.112 (in r²SCAN)", "lowest_optical_vibration_at_Γ_in_cm⁻¹": 86, "highest_vibration_at_Γ_without_the_longitudinal_shift_in_cm⁻¹": 421, "highest_vibration_at_Γ_with_the_longitudinal_shift_in_cm⁻¹": 491}, "structure": {"origin_choice": 2, "cell": {"a": 3.978, "c": 5.012}, "sites": [["Pb", "2c", 0.25, 0.25, 0.2363], ["O", "2a", 0.75, 0.25, 0]], "relaxed_in": "r²SCAN+rVV10", "starting_structure": "a measured one from the Crystallography Open Database"}, "notes_on_the_results": {"notes": ["Electronic permittivity ε∞, with the ions held: 6.22 in the plane of a and b and 5.67 along c, with a mean of 6.03. Well below the gap and above the vibrations, the mean gives a refractive index of 2.457, and the birefringence is 0.112, with the lower index for a field along c.", "Born charges in e, as means over directions: Pb +2.91 (principal values +2.33, +3.20 and +3.20), O −2.91 (principal values −3.20, −3.20 and −2.33).", "Static permittivity, with the ions free and the cell held: 19.4 in the plane of a and b and 8.50 along c, with a mean of 15.8. Of the 9.74 that the ions add to the mean, 8.80 comes from the vibration at 254 cm⁻¹ (kinetic energy 93% O) and 0.94 from that at 401 cm⁻¹ (93% O). The polar vibrations' mean frequency, weighted by what each adds and taken over inverse squares, is 262 cm⁻¹.", "Optical vibrations at Γ, without the longitudinal shift, in cm⁻¹: 86 (×2), 152, 254* (×2), 351, 401*, 421 (×2). Those marked * are infrared-active. The lowest one's kinetic energy is 100% Pb, and the highest one's 100% O. With the field that a long polar wave brings, the highest frequency in any direction is 491 cm⁻¹, and that vibration's kinetic energy is 93% O."]}, "run_times": {"this_calculation": ["Our DFT code, r²SCAN+rVV10 finite-difference Γ-point phonons with their ground state (4 atoms, 192 k-points): 45 s on 4 vCPUs (Intel Xeon).", "Our DFT code, r²SCAN DFPT permittivity and Born charges with their ground state (4 atoms, 192 k-points, 384-point k-mesh for the field's response in a reduced basis, 1,440-point k-mesh for the sum of the electric susceptibility): 35 s on 4 vCPUs (AMD EPYC).", "Together these used 5.3 vCPU-minutes."]}}